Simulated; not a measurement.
{"formula": "SrIn2O4", "space_group": "Pnma", "property": "refractive index and optical absorption", "method": {"name": "r²SCAN by independent particles, moved to HSE06's gap, without excitons, local fields, phonons or spin–orbit coupling", "program": "dft", "known_error": "In our tests on 54 crystals with direct gaps over 1.2 eV, it missed the refractive index measured below the gap by 3% on average, while Abbe numbers were about a quarter too high, and absorption near the edge was often only half the measured."}, "notes": ["The onsets share the error of HSE06's gap. In our tests on 31 oxides and halides of Zn, Cd, Ga, In, Ge, Sn or Sb, HSE06's gap was nearly always narrower than the measured one, by 0.55 eV on average.", "The remaining notes are on the crystal's structure and ground state.", "The gap in r²SCAN is typically 20 to 30% too narrow, by our tests."], "values": {"refractive_index_at_long_wavelengths": 1.98, "electronic_permittivity": 3.9, "refractive_index_at_589_nm": 2.02, "refractive_index_at_589_nm_by_polarisation": {"along a": 2.01, "along b": 2.04, "along c": 2.01}, "birefringence_at_long_wavelengths": 0.033, "birefringence_at_589_nm": 0.032, "abbe_number": 29, "onset_of_direct_absorption_at_1_per_μm_eV": 3.78, "onset_above_band_gap_eV": 0.31, "onset_of_direct_absorption_at_10_per_μm_eV": 4.52, "direct_absorption_at_589_nm_per_μm": 0, "efficiency_of_an_ideal_solar_cell_0.5_μm_thick_by_direct_absorption_percent": 0.4}, "structure": {"cell": {"a": 9.85, "b": 3.276, "c": 11.531}, "sites": [["Sr", "4c", 0.2442, 0.25, 0.1526], ["In", "4c", 0.0695, 0.25, 0.3887], ["In", "4c", 0.0812, 0.25, 0.8939], ["O", "4c", 0.0805, 0.25, 0.5745], ["O", "4c", 0.2933, 0.25, 0.8334], ["O", "4c", 0.3792, 0.25, 0.5211], ["O", "4c", 0.4774, 0.25, 0.2828]], "relaxed_in": "r²SCAN", "starting_structure": "a measured one from the Crystallography Open Database"}, "measured": ["The measured optical gap is 3.8 eV, from a Tauc plot, at an unstated temperature, by diffuse reflectance, on a powder, taken here to be of the form with space group Pnma (Gelin et al., arXiv:2303.03332, 2023).", "A measured optical gap includes the effect of vibrations, which usually narrow it, by as much as 1 eV in the widest gaps. The exciton's binding lowers it too, and only some calculations include that. It can lie above a calculated one where the gap is indirect or forbidden, or where it is read from a Tauc plot, which depends on the kind of transition that is assumed."], "ground_state": {"method": "r²SCAN", "program": "dft", "energy_above_hull_meV_per_atom": 0, "magnetic_order": "none"}, "notes_on_the_results": {"notes": ["Every transition is moved up by 0.88 eV, which makes the least direct gap 3.52 eV, as in HSE06. The band gap in HSE06 is 3.46 eV, and without phonons nothing is absorbed between the two.", "The transition across r²SCAN's least direct gap, at Γ, is forbidden or nearly so: its Kane energy 2|p|²/m is under 0.01 eV. The first transition at that point whose mean Kane energy is 1 eV or more lies 0.17 eV higher.", "Some polarisation reaches 1 per μm at 3.72 eV, and at 3.98 eV all of them do, a spread of 0.26 eV. By axis, it is first reached at 3.72 eV along a, 3.98 eV along b and 3.91 eV along c.", "Up to 11 eV, the mean ε₂, smoothed, has peaks of 4.4 at 8.9 eV and 3.8 at 10.7 eV."]}, "run_times": {"this_property": ["HSE06 single point with band energies (28 atoms, 24 k-points, bands at 3 k-points): 2.7 min on 16 vCPUs (Intel Xeon).", "r²SCAN single point with independent-particle optics, 2 runs (28 atoms, 60 k-points): 57 s (1 k-point for the optics, 64 empty bands) and 28 min (101 empty bands) on 4 vCPUs (AMD EPYC).", "Together these used 2.6 vCPU-hours."]}}